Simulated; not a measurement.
{"formula": "ScNiRuSi2", "space_group": "I-4m2", "property": "orbital make-up of the electronic states", "method": {"name": "r²SCAN, with Löwdin's projections of the states", "program": "our DFT code", "known_error": "In our tests on 61 crystals, our DFT code and VASP agreed within 0.05 eV on a centre and 1 point on a share nine times in ten, but another choice of orbitals often changes a share by 10 to 60% of itself, and typically moves a centre by 0.1 eV, or by 0.3 for an early metal's d and 0.7 for a metal's p."}, "notes": ["Our DFT code projects the states on free atoms' orbitals, made orthogonal by Löwdin's method, and our own script averages over energy, so counts and shares are approximate.", "A shell's centre is the mean energy of the middle 80% of its filled states, over all its element's atoms, and its marks are the means around their 10% and 90% points. Its count includes its share of the bonds, so a formally empty shell has one too.", "Energies are from the Fermi level, and states are counted down to −12 eV, or −17 for Sc 3d and Si 3p. A shell may have gaps between its marks, so its centre is a mean and needn't be a level. Weight in a distant band can pull a mark far out, and the centre too.", "Densities of states are of both spins, and are converged to about 5%, except beside narrow peaks and in dips. Those at the Fermi level are averaged over about 0.1 eV, so beside a steep edge they take in its tail.", "The rest of the states lies in shells that aren't named, such as most elements' outer s, or in no orbital, as between the atoms. Most metals' empty p shells aren't projected on, so their neighbours' counts and shares take in part of that weight.", "The d shell of Sc is wide enough to take in part of the neighbours' states, so its weight in the filled states and at the Fermi level can be too high."], "values": {"filled_shells": {"Sc 3d": {"electrons_per_atom": 1.8, "centre_eV": -2.26, "lower_mark_eV": -6.6, "upper_mark_eV": -0.3}, "Ni 3d": {"electrons_per_atom": 8.8, "centre_eV": -2.58, "lower_mark_eV": -4.2, "upper_mark_eV": -1.4}, "Ru 4d": {"electrons_per_atom": 7.6, "centre_eV": -3.02, "lower_mark_eV": -5.7, "upper_mark_eV": -1.0}, "Si 3p": {"electrons_per_atom": 3.0, "centre_eV": -4.03, "lower_mark_eV": -6.9, "upper_mark_eV": -1.4}}, "states_at_the_fermi_level_per_eV_per_atom": 0.47, "mean_states_per_eV_per_atom_in_ranges_from_the_fermi_level": {"−1.5 to 0 eV": 0.58, "−0.3 to 0 eV": 0.42, "0 to 0.3 eV": 0.42, "0 to 1.5 eV": 0.54}, "shares_at_the_fermi_level_percent": {"Sc 3d": 34, "Ru 4d": 24, "Si 3p": 18, "Ni 3d": 14, "the rest": 10}, "states_at_the_fermi_level_per_eV_per_atom_of_its_element": {"Sc 3d": 0.8, "Ni 3d": 0.33, "Ru 4d": 0.56, "Si 3p": 0.21}}, "structure": {"cell": {"a": 3.86, "c": 9.806}, "sites": [["Sc", "2a", 0, 0, 0], ["Ni", "2c", 0, 0.5, 0.25], ["Ru", "2d", 0, 0.5, 0.75], ["Si", "4e", 0, 0, 0.3798]], "relaxed_in": "r²SCAN", "starting_structure": "a calculated one from the Alexandria database"}, "ground_state": {"method": "r²SCAN", "program": "our DFT code", "energy_above_hull_meV_per_atom": 32, "magnetic_order": "none"}, "notes_on_the_results": {"notes": ["Within 1.5 eV of the Fermi level the density of states, per eV and atom and averaged over about 0.1 eV, is highest (1.36) at the lower end of that range. Within 1.5 eV of the Fermi level it is lowest (0.36) at the upper end of that range."]}, "run_times": {"this_property": ["Our DFT code, r²SCAN single point with density of states (5 atoms, 10×10×10 k-mesh, 18×18×18 k-mesh for the density of states): 44 s on 4 vCPUs (AMD EPYC)."]}}